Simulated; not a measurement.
{"formula": "Cs2TlInBr6", "space_group": "Fm-3m", "property": "lattice thermal conductivity", "of": {"temperature_K": 300}, "method": {"name": "harmonic phonons by finite displacements in r²SCAN+rVV10", "program": "Our DFT code for the forces and phonopy 4.13 for the interpolation, with our own scripts for the force constants and sums", "known_error": "In our tests of r²SCAN, 11 of 136 crystals with a measured structure had an imaginary mode, and in 7 crystals whose lowest mode was at 20i to 73i cm⁻¹, VASP's lay within 9 cm⁻¹ of it."}, "notes": ["The vibrations are calculated without spin–orbit coupling, which can shift them with such heavy atoms.", "The remaining notes are on the crystal's structure and ground state.", "Without spin–orbit coupling, the gap in r²SCAN+rVV10 of a halide of Tl or Pb is typically about 10% too narrow."], "caution": "Some of these results are doubtful; see the notes after them.", "structure": {"cell": {"a": 11.499}, "sites": [["Cs", "8c", 0.25, 0.25, 0.25], ["Tl", "4a", 0, 0, 0], ["In", "4b", 0.5, 0.5, 0.5], ["Br", "24e", 0.2675, 0, 0]], "relaxed_in": "r²SCAN+rVV10", "starting_structure": "a calculated one from the Materials Project"}, "values": {"conductivity_W_per_m_K": null}, "ground_state": {"method": "r²SCAN+rVV10", "program": "our DFT code", "energy_above_hull_meV_per_atom": 30, "magnetic_order": "none"}, "notes_on_the_results": {"notes": ["No conductivity was calculated, since the Boltzmann equation needs every phonon to be real.", "There are imaginary modes at 6 of the 6 wavevectors that were calculated. The lowest calculated mode is 24i cm⁻¹ at Γ. It has 100% of its kinetic energy on Br. Br moves furthest. So the crystal would probably distort at 0 K, unless zero-point motion prevents it. Heat can make such a structure stable, which harmonic phonons can't show."]}, "run_times": {"this_property": ["Our DFT code, r²SCAN+rVV10 single point (10 atoms, 4×4×4 k-mesh): 16 s on 4 vCPUs (Intel Xeon).", "Our DFT code, r²SCAN+rVV10 single point, 24 runs: from 5 s (10 atoms, 4×4×4 k-mesh) to 75 s (40 atoms, 16 k-points) on 16 vCPUs, summing to 11 min.", "Our DFT code, r²SCAN DFPT permittivity and Born charges with their ground state (10 atoms, 4×4×4 k-mesh, further k-points of its own for the field's response): 11 s on 16 vCPUs (AMD EPYC).", "phonopy, phonon spectrum and thermal properties from given force constants (10 atoms): 3 s on 4 vCPUs (AMD EPYC).", "phonopy, phonon density of states from given force constants (10 atoms): 4 s on 4 vCPUs (AMD EPYC).", "Together these used 3.1 vCPU-hours."]}}